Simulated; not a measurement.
{"formula": "Bi3ScO6", "space_group": "R-3", "property": "surface energy and band edges", "of": {"face": "(0 1 -1 2)", "termination": "O, with BiO at 0.19 Å beneath it as cut"}, "method": {"name": "r²SCAN on a slab", "program": "dft"}, "notes": ["The cut breaks 14.2 Bi–O (2.13 to 2.68 Å) bonds per nm², for the two new faces together.", "The slab is bare and stoichiometric. A learned potential (PET-OMat) chose its cut and starting positions, from which r²SCAN relaxed it, with its middle held.", "The values leave out spin–orbit coupling.", "The remaining notes are on the crystal's structure and ground state.", "With spin–orbit coupling a gap in r²SCAN is usually too narrow, so it needn't be nearer the real one than the gap without."], "caution": "Some of these results are doubtful; see the notes after them.", "values": {"surface_energy_J_per_m2": null, "ionisation_energy_eV": null, "electron_affinity_eV": null}, "structure": {"cell": {"a": 10.219, "c": 10.647}, "sites": [["Bi", "18f", 0.0488, 0.2577, 0.2023], ["Sc", "3a", 0, 0, 0], ["Sc", "3b", 0, 0, 0.5], ["O", "18f", 0.0213, 0.1723, 0.8767], ["O", "18f", 0.0533, 0.1965, 0.3928]], "relaxed_in": "r²SCAN", "starting_structure": "a calculated one from the Alexandria database", "slab": {"atoms": 100, "thickness_A": 22.8, "surface_cell": {"a": 6.89, "b": 10.22, "gamma": 90.0}}}, "ground_state": {"method": "r²SCAN", "program": "dft", "energy_above_hull_meV_per_atom": 59, "magnetic_order": "none"}, "notes_on_the_results": {"notes": ["More than 3.5 Å below the face, neighbouring atoms move 0.6 Å against each other as the slab relaxes, so it may no longer be a piece of this crystal. So its figures are unreliable, and none is given as a value.", "The remaining notes are on the crystal's structure and ground state.", "Without spin–orbit coupling, a wide gap in r²SCAN of an oxide of Bi is typically within about 10% of the measured edge of absorption."], "on_the_method": {"known_error": "None applies, since it gives no value."}}, "run_times": {"this_property": ["The learned potential PET-OMat, first guess at the structure, which DFT may not use (20 atoms): 9 s on 4 vCPUs (AMD EPYC).", "The learned potential PET-OMat, screening and relaxations of candidate slabs, 4 runs (at most 128 atoms): from 1.7 min (1 face) to 8.8 min (14 faces) on 16 vCPUs, summing to 15 min.", "r²SCAN relaxation in a fixed cell, 2 runs (cell with vacuum): 4 s (60 atoms, 6 k-points, 9 steps) and 5 s (80 atoms, 4 k-points, 6 steps) on one H100 GPU.", "r²SCAN single point, 6 runs: from 10 s (20 atoms, 36 k-points) to 1.7 min (80 atoms, 4 k-points, cell with vacuum) on 4 vCPUs, summing to 3.5 min.", "r²SCAN relaxation in a fixed cell, 4 runs (cell with vacuum): from 57 s (80 atoms, 6 k-points, 9 steps) to 3.5 min (100 atoms, 6 k-points, 15 steps) on 16 vCPUs (Intel Xeon), summing to 8.1 min.", "r²SCAN single point, 11 runs: from 8 s (60 atoms, 4 k-points, cell with vacuum) to 3.7 min (60 atoms, 64 k-points, cell with vacuum) on 16 vCPUs, summing to 14 min.", "r²SCAN single point with band energies, 3 runs (cell with vacuum): from 68 s (80 atoms, 9 k-points, bands at 17 k-points) to 4.3 min (120 atoms, 4 k-points, bands at 14 k-points) on 16 vCPUs (Intel Xeon), summing to 7.4 min.", "r²SCAN single point with band energies, 2 runs (20 atoms, bands at 1 k-point): 9 s (3×3×3 k-mesh) and 12 s (54 k-points) on 4 vCPUs (Intel Xeon).", "HSE06 single point with band energies (20 atoms, 54 k-points, bands at 1 k-point): 44 s on 16 vCPUs (AMD EPYC).", "HSE06 single point, 2 runs (4 k-points, cell with vacuum): 45 s (60 atoms) and 2.2 min (80 atoms) on 16 vCPUs (AMD EPYC).", "Together these used 13 vCPU-hours and 9 s of an H100.", "These runs were for 5 cuts of its faces together."]}}